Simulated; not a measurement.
{"material": "P6/mmm ThNi₂(0001) on Pnnm Ti₂Se(100)", "family": "joints between two conductors", "design": {"substrate": "Ti2Se", "film": "ThNi2", "fit": 1}, "method": "One abrupt interface between two stoichiometric slabs in vacuum, at 0 K, with the film strained to the substrate. Indices are on the axes of each space group's standard setting. Each crystal was relaxed beforehand in r²SCAN+rVV10 in VASP. The learned potential PET-MAD ranked its faces and endings, and with D3 chose the arrangement, and but for magnetic metals and some other magnets set the film's thinning and inner displacements and each slab's far face, which DFT holds as they are. r²SCAN+rVV10 in our DFT code (PAW, 480 eV, dipole correction) relaxed up to 6 Å on each side of the interface, and the same atoms of each slab alone, for up to three pairs of endings. The values are those of the pair with the highest work of separation less the cost of its two cuts, which is the potential's less what the bare slabs gain in DFT.", "check_against_measurements": {"summary": "The works were compared with published values for 30 pairs. The 6 pairs of solid elements, whose values rest on estimated surface energies, were 0.27 J/m² off (root mean square), but the 24 of a metal on a carbide, nitride or boride, mostly measured as liquid drops and then raised by 28% (the median by which the solid metals' calculated surface energies exceed their liquids' measured surface tensions), were 1.3 J/m² too high on average, and their differences hardly beat predicting none (1.15 against 1.26 J/m²). The work functions of 41 faces, nearly all of elements, were 0.31 eV off, and 0.11 eV too low on average. Works between other compounds, and the distance, are unchecked. About a fifth of the library was added after this comparison: most of its magnets, ordered alloys and semimetals, every crystal of over 24 atoms, and those with Pr, Nd or a noble gas.", "properties": {"work of separation": {"bar": "missed, with an error in a change of 1.18 J/m², against a bar of 0.45 and 1.44 for predicting no change", "least_change_taken_as_resolved": "1.45 J/m²"}, "contact potential": {"bar": "missed, with an error in a change of 0.41 eV, against a bar of 0.30 and 0.82 for predicting no change", "least_change_taken_as_resolved": "0.45 eV"}}}, "warnings": ["Only those faces of Ti₂Se that have small cells were tried, so it may have one of lower energy.", "Nothing tests how far the two crystals would react in time, or whether this interface could be grown. Other faces, endings or oxygen contents can give very different values."], "caution": "Some of these results are doubtful; see the notes after them.", "substrate": {"formula": "Ti2Se", "space_group": "Pnnm", "lattice_lengths_A": [11.706, 14.487, 3.431], "face": "(100)", "cells_in_the_ending": 1, "outer_planes_before_relaxing": "TiSe, Ti at 0.5 Å, Ti₂ at 1.0 Å, TiSe at 1.3 Å", "on_the_relaxed_bare_face": "each element's outermost atom lies at a depth of 0.0 Å for Se and 0.3 Å for Ti", "bare_work_function_eV": 3.84}, "film": {"formula": "ThNi2", "space_group": "P6/mmm", "lattice_lengths_A": [4.066, 4.066, 3.759], "face": "(0001)", "cells_in_the_ending": 1, "outer_planes_before_relaxing": "Ni₂, Th at 1.9 Å", "on_the_relaxed_bare_face": "each element's outermost atom lies at a depth of 0.0 Å for Ni and 2.1 Å for Th", "note": "The lattice lengths are the unstrained crystal's, and the bare levels the strained film's.", "bare_work_function_eV": 4.77}, "fit": "7 cells of ThNi₂(0001) on 2 of Ti₂Se(100), with [1-100] along [001], in 99.4 Å² and 156 atoms; the film is strained by +1.8% and −2.6% in the plane and +0.5% along its normal", "values": {"work_of_separation_J_per_m2": 3.93, "shortest_distance_across_A": 2.29, "contact_potential_eV": 0.93}, "standard_errors": {}, "definitions": {"work_of_separation_J_per_m2": "The energy to part the interface into two relaxed slabs, with the film still strained.", "shortest_distance_across_A": "The shortest distance between an atom of the substrate and one of the film.", "contact_potential_eV": "The film's work function less the substrate's, on the bare faces that join."}, "search": ["the learned potential PET-MAD, with D3's dispersion, relaxed 48 placings of 6 pairs of endings, and has a work of separation of 4.14 J/m² for this one", "Ti₂Se ends, before relaxing and in one cell of its face, in TiSe, Ti at 0.5 Å, Ti₂ at 1.0 Å, TiSe at 1.3 Å", "ThNi₂ ends, before relaxing and in one cell of its face, in Ni₂, Th at 1.9 Å"], "other_endings": [], "bonding": "shortest distance across 2.29 Å (Ni–Se, the film's atom first); contacts within 1.17 times their covalent radii and 0.7 Å of both atoms' shortest: Ni–Se 8.0 per nm² at 2.29–2.54 Å, Ni–Ti 42.2 per nm² at 2.29–3.13 Å", "structure": {"cell_A": [[-6.862, 0.0, 0.0], [-3.431, -14.487, 0.0], [0.0, 0.0, 38.4]], "symbols": "Se Se Ti Se Ti Ti Ti Ti Se Ti Ti Se Ti Ti Ti Ti Se Ti Se Se Ti Se Ti Ti Ti Ti Se Ti Ti Se Ti Ti Ti Ti Se Ti Se Se Ti Se Ti Ti Ti Ti Se Ti Ti Se Ti Ti Ti Ti Se Ti Se Se Ti Se Ti Ti Ti Ti Se Ti Ti Se Ti Ti Ti Ti Se Ti Th Ni Ni Th Ni Ni Th Ni Ni Th Ni Ni Th Ni Ni Th Ni Ni Th Ni Ni Th Ni Ni Th Ni Ni Th Ni Ni Th Ni Ni Th Ni Ni Th Ni Ni Th Ni Ni Th Ni Ni Th Ni Ni Th Ni Ni Th Ni Ni Th Ni Ni Th Ni Ni Th Ni Ni Th Ni Ni Th Ni Ni Th Ni Ni Th Ni Ni Th Ni Ni Th Ni Ni Th Ni Ni", "substrate_atoms": 72, "positions_from_the_learned_potential_A": [[-5.15, -6.2, 6.7], [-6.86, -13.24, 7.03], [-6.86, -4.58, 7.66], [-5.15, -9.58, 7.37], [-6.86, -7.7, 8.04], [-6.86, -1.08, 8.4], [-6.86, -11.03, 8.64], [-5.15, -13.42, 8.79], [-5.15, -3.0, 8.67], [-5.15, -5.75, 9.34], [-5.15, -8.89, 9.97], [-5.15, -11.51, 10.47], [-5.15, -1.17, 10.62], [-6.86, -3.5, 10.66], [-6.86, -13.44, 11.03], [-6.87, -6.97, 11.32], [-5.15, -5.06, 11.82], [-6.86, -10.21, 11.87], [-6.86, -1.26, 12.47], [-5.15, -8.48, 12.64], [-5.15, -2.97, 13.24], [-6.86, -12.32, 13.28], [-5.15, -14.23, 13.71], [-5.15, -6.16, 14.1], [-5.14, -10.7, 14.36], [-6.86, -8.37, 14.53], [-6.88, -4.26, 14.65], [-6.88, -1.55, 15.11], [-6.82, -13.01, 15.74], [-6.87, -10.36, 16.2], [-6.8, -6.21, 16.42], [-5.18, -3.77, 16.48], [-5.14, -8.52, 16.98], [-5.19, -0.17, 17.18], [-6.83, -2.17, 17.62], [-5.1, -11.6, 17.57], [-1.72, -6.2, 6.7], [-3.43, -13.24, 7.03], [-3.43, -4.58, 7.66], [-8.58, -9.58, 7.37], [-3.43, -7.7, 8.04], [-3.43, -1.08, 8.4], [-3.43, -11.03, 8.64], [-8.58, -13.42, 8.79], [-1.72, -3.0, 8.67], [-1.72, -5.75, 9.34], [-8.58, -8.89, 9.97], [-8.58, -11.51, 10.47], [-1.72, -1.17, 10.62], [-3.43, -3.5, 10.66], [-3.43, -13.44, 11.03], [-3.43, -6.97, 11.32], [-1.72, -5.06, 11.82], [-3.43, -10.21, 11.87], [-3.43, -1.25, 12.47], [-8.58, -8.48, 12.64], [-1.72, -2.96, 13.23], [-3.43, -12.31, 13.28], [-8.58, -14.23, 13.73], [-1.72, -6.18, 14.13], [-8.57, -10.71, 14.36], [-3.43, -8.37, 14.52], [-3.42, -4.26, 14.66], [-3.43, -1.54, 15.11], [-3.47, -13.01, 15.72], [-3.4, -10.34, 16.19], [-3.48, -6.23, 16.43], [-1.71, -3.74, 16.53], [-8.56, -8.47, 16.94], [-1.73, -0.2, 17.24], [-3.5, -2.23, 17.58], [-8.58, -11.81, 17.56], [-8.46, -8.93, 31.7], [-3.86, -8.94, 30.14], [-2.77, -11.01, 30.15], [-8.47, -8.94, 28.12], [-3.88, -8.94, 26.31], [-2.77, -11.01, 26.31], [-8.47, -8.94, 24.42], [-3.91, -8.91, 22.5], [-2.84, -11.03, 22.63], [-8.52, -9.01, 20.74], [-3.15, -7.56, 18.71], [-3.14, -10.13, 18.68], [-5.03, -11.0, 31.7], [-7.29, -11.0, 30.14], [-6.2, -13.08, 30.15], [-5.04, -11.01, 28.12], [-7.31, -11.01, 26.31], [-6.21, -13.08, 26.31], [-5.04, -11.01, 24.42], [-7.32, -10.97, 22.64], [-6.27, -13.12, 22.73], [-5.09, -11.11, 20.8], [-7.08, -10.19, 18.67], [-6.64, -12.9, 18.65], [-1.6, -0.66, 31.7], [-3.86, -0.66, 30.14], [-2.77, -2.73, 30.15], [-1.61, -0.66, 28.12], [-3.88, -0.66, 26.31], [-2.77, -2.73, 26.31], [-1.61, -0.66, 24.42], [-3.86, -0.89, 22.57], [-1.95, -2.74, 22.54], [-1.65, -0.28, 20.81], [-3.75, -0.66, 19.23], [-1.79, -2.73, 19.04], [-8.46, -13.07, 31.7], [-3.86, -13.07, 30.14], [-6.2, -0.66, 30.15], [-8.47, -13.08, 28.12], [-3.88, -13.08, 26.31], [-6.21, -0.66, 26.31], [-8.47, -13.08, 24.42], [-3.77, -13.25, 22.72], [-6.38, -1.18, 22.42], [-8.53, -13.04, 20.75], [-3.6, -13.07, 18.62], [-6.32, -0.91, 19.47], [-1.6, -4.79, 31.7], [-3.86, -4.8, 30.14], [-2.77, -6.87, 30.15], [-1.61, -4.8, 28.12], [-3.88, -4.8, 26.31], [-2.77, -6.87, 26.31], [-1.61, -4.8, 24.42], [-3.81, -4.58, 22.64], [-2.8, -6.83, 22.63], [-1.64, -5.22, 20.62], [-3.66, -4.47, 18.45], [-1.67, -5.84, 17.95], [-5.03, -2.72, 31.7], [-7.29, -2.73, 30.14], [-6.2, -4.8, 30.15], [-5.04, -2.73, 28.12], [-7.31, -2.73, 26.31], [-6.21, -4.8, 26.31], [-5.04, -2.73, 24.42], [-7.14, -2.89, 20.84], [-6.38, -4.32, 22.6], [-4.53, -2.88, 20.65], [-6.59, -4.3, 18.59], [-5.19, -6.23, 18.16], [-5.03, -6.86, 31.7], [-7.29, -6.87, 30.14], [-6.2, -8.94, 30.15], [-5.04, -6.87, 28.12], [-7.31, -6.87, 26.31], [-6.21, -8.94, 26.31], [-5.04, -6.87, 24.42], [-7.23, -6.71, 22.63], [-6.23, -8.87, 22.49], [-5.09, -6.56, 20.85], [-7.13, -7.61, 18.72], [-5.13, -8.84, 19.43]], "relaxed_positions_A": [[-5.15, -6.2, 6.7], [-6.86, -13.24, 7.03], [-6.86, -4.58, 7.66], [-5.15, -9.58, 7.37], [-6.86, -7.7, 8.04], [-6.86, -1.08, 8.4], [-6.86, -11.03, 8.64], [-5.15, -13.42, 8.79], [-5.15, -3.0, 8.67], [-5.15, -5.75, 9.34], [-5.15, -8.89, 9.97], [-5.15, -11.51, 10.47], [-5.15, -1.17, 10.62], [-6.86, -3.5, 10.66], [-6.86, -13.44, 11.03], [-6.87, -6.97, 11.32], [-5.15, -5.06, 11.82], [-6.86, -10.21, 11.87], [-6.86, -1.28, 12.49], [-5.15, -8.48, 12.63], [-5.15, -2.99, 13.29], [-6.86, -12.32, 13.29], [-5.15, -14.2, 13.73], [-5.15, -6.18, 14.14], [-5.15, -10.71, 14.38], [-6.86, -8.38, 14.53], [-6.89, -4.28, 14.71], [-6.88, -1.56, 15.12], [-6.82, -13.0, 15.78], [-6.87, -10.35, 16.24], [-6.84, -6.23, 16.47], [-5.19, -3.79, 16.57], [-5.14, -8.52, 17.01], [-5.18, -0.16, 17.19], [-6.85, -2.15, 17.63], [-5.1, -11.56, 17.64], [-1.72, -6.2, 6.7], [-3.43, -13.24, 7.03], [-3.43, -4.58, 7.66], [-8.58, -9.58, 7.37], [-3.43, -7.7, 8.04], [-3.43, -1.08, 8.4], [-3.43, -11.03, 8.64], [-8.58, -13.42, 8.79], [-1.72, -3.0, 8.67], [-1.72, -5.75, 9.34], [-8.58, -8.89, 9.97], [-8.58, -11.51, 10.47], [-1.72, -1.17, 10.62], [-3.43, -3.5, 10.66], [-3.43, -13.44, 11.03], [-3.43, -6.97, 11.32], [-1.72, -5.06, 11.82], [-3.43, -10.21, 11.87], [-3.44, -1.27, 12.49], [-8.58, -8.48, 12.64], [-1.73, -2.98, 13.28], [-3.43, -12.32, 13.29], [-8.58, -14.21, 13.74], [-1.73, -6.19, 14.15], [-8.57, -10.72, 14.39], [-3.43, -8.37, 14.53], [-3.43, -4.28, 14.72], [-3.43, -1.56, 15.12], [-3.49, -13.0, 15.76], [-3.4, -10.34, 16.22], [-3.46, -6.22, 16.52], [-1.72, -3.74, 16.63], [-8.57, -8.49, 17.04], [-1.75, -0.22, 17.26], [-3.52, -2.23, 17.61], [-8.6, -11.81, 17.61], [-8.41, -8.92, 31.77], [-3.81, -8.92, 30.22], [-2.71, -10.99, 30.22], [-8.42, -8.93, 28.19], [-3.82, -8.93, 26.38], [-2.72, -11.0, 26.38], [-8.42, -8.93, 24.49], [-3.88, -8.9, 22.6], [-2.81, -11.04, 22.7], [-8.5, -8.96, 20.79], [-3.21, -7.56, 18.77], [-3.11, -10.1, 18.74], [-4.98, -10.99, 31.77], [-7.24, -10.99, 30.22], [-6.14, -13.06, 30.22], [-4.99, -11.0, 28.19], [-7.25, -10.99, 26.38], [-6.15, -13.07, 26.38], [-4.99, -11.0, 24.49], [-7.28, -10.94, 22.71], [-6.21, -13.07, 22.76], [-5.07, -11.08, 20.85], [-7.13, -10.19, 18.76], [-6.65, -12.91, 18.67], [-1.55, -0.64, 31.77], [-3.81, -0.64, 30.22], [-2.71, -2.71, 30.22], [-1.56, -0.65, 28.19], [-3.82, -0.65, 26.38], [-2.72, -2.72, 26.38], [-1.56, -0.65, 24.49], [-3.85, -0.82, 22.67], [-1.97, -2.73, 22.62], [-1.61, -0.26, 20.87], [-3.74, -0.66, 19.27], [-1.84, -2.64, 19.12], [-8.41, -13.06, 31.77], [-3.81, -13.06, 30.22], [-6.14, -0.64, 30.22], [-8.42, -13.06, 28.19], [-3.82, -13.06, 26.38], [-6.15, -0.65, 26.38], [-8.42, -13.06, 24.49], [-3.68, -13.3, 22.75], [-6.39, -1.3, 22.56], [-8.5, -13.08, 20.77], [-3.63, -13.08, 18.65], [-6.27, -0.91, 19.5], [-1.55, -4.78, 31.77], [-3.81, -4.78, 30.22], [-2.71, -6.85, 30.22], [-1.56, -4.79, 28.19], [-3.82, -4.79, 26.38], [-2.72, -6.86, 26.38], [-1.56, -4.79, 24.49], [-3.85, -4.61, 22.7], [-2.78, -6.81, 22.67], [-1.64, -5.17, 20.69], [-3.64, -4.49, 18.58], [-1.65, -5.88, 18.08], [-4.98, -2.71, 31.77], [-7.24, -2.71, 30.22], [-6.14, -4.78, 30.22], [-4.99, -2.72, 28.19], [-7.25, -2.72, 26.38], [-6.15, -4.79, 26.38], [-4.99, -2.72, 24.49], [-7.18, -2.83, 20.88], [-6.42, -4.16, 22.66], [-4.51, -2.82, 20.73], [-6.62, -4.28, 18.71], [-5.22, -6.17, 18.17], [-4.98, -6.85, 31.77], [-7.24, -6.85, 30.22], [-6.14, -8.92, 30.22], [-4.99, -6.86, 28.19], [-7.25, -6.86, 26.38], [-6.15, -8.93, 26.38], [-4.99, -6.86, 24.49], [-7.16, -6.62, 22.69], [-6.22, -8.8, 22.6], [-5.08, -6.52, 20.84], [-7.07, -7.66, 18.77], [-5.13, -8.89, 19.47]], "largest_force_eV_per_A": 0.036}, "notes_on_the_results": {"warnings": ["The joined cell has rearranged, moving an atom of Ni in ThNi₂ by 1.8 Å, and another search could end elsewhere.", "Alone, the slab of ThNi₂ has rearranged, moving an atom of Ni by 2.5 Å. Its bare levels are that slab's, and the work is measured against it."]}, "run_times": ["structure search with the learned potential PET-MAD and D3 (156 atoms): 707 s on 16 vCPUs (AMD EPYC).", "r²SCAN+rVV10 relaxation of a slab in our DFT code, 2 runs (84 to 156 atoms): 1,582 to 10,005 s each on 16 vCPUs (AMD EPYC).", "r²SCAN+rVV10 single point of a slab in our DFT code (156 atoms): 847 s on 60 vCPUs (AMD EPYC).", "r²SCAN+rVV10 relaxation of a slab in our DFT code (72 atoms): 262 s on 16 vCPUs (Intel Xeon).", "r²SCAN+rVV10 single point of a slab in our DFT code (72 atoms): 143 s on 16 vCPUs (Intel Xeon).", "r²SCAN+rVV10 single point of a slab in our DFT code (84 atoms): 902 s on 16 vCPUs (AMD EPYC).", "a step, with no result as it stopped with an error, 2 runs: 468 to 591 s each on 16 vCPUs (AMD EPYC, Intel Xeon)."]}